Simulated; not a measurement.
{"formula": "Cr2MnPd9", "space_group": "P4/mmm", "property": "Bader charges", "method": {"name": "r²SCAN, with Bader's analysis of the density", "program": "our DFT code", "known_error": "In our tests on over 100 crystals, our DFT code's and VASP's mean charges of an element differed by 0.01 e in the median, and by about 0.3 e at most, in perchlorates, where our DFT code's match a calculation with all the electrons."}, "notes": ["A Bader charge is not an oxidation state: in a salt it's usually smaller, and in an alloy it also counts how the atoms share the space.", "Our own script averages the atoms' charges, and gives any maximum of the density on a bond between two like atoms of a non-metal or metalloid to those atoms.", "Electrons between the atoms, as in an electride, count as an atom's unless the density has a maximum there.", "The remaining notes are on the crystal's structure and ground state.", "r²SCAN puts the magnetic metals Cr, Fe and Co too low in energy beside many of their compounds, so one that has been made can seem unstable, most of all where that element is among its competing phases.", "r²SCAN can give a metal moments that are too large, or that the real one lacks, and can choose the wrong order."], "structure": {"cell": {"a": 3.894, "c": 11.694}, "sites": [["Cr", "2g", 0, 0, 0.3345], ["Mn", "1a", 0, 0, 0], ["Pd", "1c", 0.5, 0.5, 0], ["Pd", "2e", 0, 0.5, 0.5], ["Pd", "2h", 0.5, 0.5, 0.334], ["Pd", "4i", 0, 0.5, 0.1677]], "relaxed_in": "r²SCAN", "starting_structure": "a calculated one from the Alexandria database"}, "values": {"mean_charges_e": {"Cr": 1.02, "Mn": 0.99, "Pd": -0.34}, "mean_basin_volumes_Å3": {"Cr": 10.7, "Mn": 10.8, "Pd": 16.1}}, "ground_state": {"method": "r²SCAN", "program": "our DFT code", "energy_above_hull_meV_per_atom": 8, "magnetic_order": "antiferromagnetic"}, "run_times": {"this_property": ["Our DFT code, r²SCAN single point with Bader charges (24 atoms, 243 k-points, spin-polarised): 54 s on 16 vCPUs (AMD EPYC)."]}}